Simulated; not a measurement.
{"formula": "LaSc2Zr", "space_group": "Pmmm", "property": "relaxed structure and formation energy", "method": {"name": "r²SCAN", "program": "dft", "known_error": "On alloys and other crystals with few anions or none in our tests, it missed measured formation enthalpies by 0.05 eV per atom and volumes by 1.5% on average. Its competing phases and elements may have used any of our builds. Put on one zero, their energies agreed within 0.13 meV per atom in nine of ten, but about one magnetic run in fifty ended in another state."}, "notes": ["A learned potential took the relaxation's first steps, and DFT finished it. No distortion of lower symmetry was looked for, except any that an order of spins or orbitals brings, so the crystal may be unstable against one.", "The hull is built from a list of measured and predicted phases of these elements, in the same method. Most of those were relaxed by a learned potential and then loosely by DFT, which in a few left the potential's cell as it was.", "In our tests the cohesive energies of 22 transition metals missed by 0.4 eV per atom on average, and a compound carries its elements' errors in proportion.", "The states at the Fermi level are averaged over about 0.1 eV.", "Our list of phases has no other structure of this formula, so none was compared."], "structure": {"cell": {"a": 3.499, "b": 4.332, "c": 7.122}, "sites": [["La", "1a", 0, 0, 0], ["Sc", "2t", 0.5, 0.5, 0.2813], ["Zr", "1c", 0, 0, 0.5]], "relaxed_in": "r²SCAN", "before_relaxation": {"source": "a calculated one from the Alexandria database", "space_group": "Pmmm", "cell": {"a": 3.394, "b": 4.553, "c": 6.861}, "sites": [["La", "1a", 0, 0, 0], ["Sc", "2t", 0.5, 0.5, 0.2758], ["Zr", "1c", 0, 0, 0.5]]}}, "values": {"formation_energy_eV_per_atom": 0.104, "energy_above_hull_meV_per_atom": 110, "cohesive_energy_eV_per_atom": 4.31, "band_gap_eV": 0.0, "states_at_fermi_level_per_eV_per_atom": 1.05, "unenhanced_sommerfeld_coefficient_mJ_per_K2_per_mol_of_atoms": 2.48, "density_g_per_cm3": 4.92, "volume_Å3_per_atom": 26.99, "magnetic_order": "none", "dimensions_of_bonding": 3, "is_polar": false, "nearest_neighbours_Å": {"Sc–Sc": 3.12, "Sc–Zr": 3.19, "La–Sc": 3.43}, "neighbours": {"La": "8 Sc at 3.43 Å, 2 La at 3.50 Å and 2 Zr at 3.56 Å [cuboctahedron]", "Sc": "4 Sc (1 at 3.12, 2 at 3.50 and 1 at 4.01 Å), 4 Zr at 3.19 Å and 4 La at 3.43 Å", "Zr": "8 Sc at 3.19 Å, 2 Zr at 3.50 Å and 2 La at 3.56 Å [cuboctahedron]"}, "lowest_mixture_of_other_formulas": [{"formula": "Sc", "share_of_atoms": 0.469}, {"formula": "ScZr8", "space_group": "P6/mmm", "share_of_atoms": 0.281, "formation_energy_eV_per_atom": -0.02, "structure_is_by_analogy": true}, {"formula": "La", "share_of_atoms": 0.25}], "energy_above_that_mixture_meV_per_atom": 110}, "notes_on_the_results": {"notes": ["The formation energy is relative to double hcp La, hcp Sc (ferromagnetic in r²SCAN, unlike the real metal; the moments lower that metal by about 40 meV per Sc atom) and ω-Zr (lower in r²SCAN than its usual form).", "No lower state came from starting with parallel or opposed spins."]}, "run_times": {"relaxation_and_ground_state": ["The learned potential PET-MAD, first guess at the structure, which DFT may not use (4 atoms): 11 s on 4 vCPUs (AMD EPYC).", "r²SCAN single point, 19 runs: from 8 s (4 atoms, 300 k-points, light settings) to 50 s (4 atoms, 320 k-points, spin-polarised, light settings) on 4 vCPUs (Intel Xeon), summing to 7.4 min.", "r²SCAN relaxation (4 atoms, 336 k-points, 10 steps): 26 s on 4 vCPUs (Intel Xeon).", "r²SCAN relaxation (4 atoms, 1,960 k-points, 6 steps): 13 s on 16 vCPUs (AMD EPYC).", "r²SCAN single point with band energies (4 atoms, 384 k-points, bands at 338 k-points): 17 s on 4 vCPUs (Intel Xeon).", "Together these used 37 vCPU-minutes."]}}